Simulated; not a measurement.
{"formula": "Sc5Te2", "space_group": "Cmcm", "property": "Bader charges", "method": {"name": "r²SCAN, with Bader's analysis of an all-electron density by linearised augmented plane waves (LAPW), on the structure that was relaxed by PAW", "program": "The DFT code, after a first analysis in the DFT code", "known_error": "LAPW is used since a first analysis by PAW showed a very flat density between the atoms. There a small change of the density can create, remove or multiply the electrons outside the atoms, and the DFT code warns that even a small error or strain can change an atom's charge by over 1 e. We give no figure for LAPW's own error, and these values are for one functional, one volume and one k-mesh, and for its default basis. A larger basis can still change or remove a faint maximum."}, "notes": ["Sites are numbered by element in the order of the structure's list, and are given only where an element's atoms differ by 0.05 e or more.", "A Bader charge is not an oxidation state: in a salt it's usually smaller, and in an alloy it also counts how the atoms share the space.", "Our own script averages the atoms' charges, and gives any maximum of the density on a bond between two like atoms of a non-metal or metalloid to those atoms.", "Electrons between the atoms, as in an electride, count as an atom's unless the density has a maximum there.", "The values leave out spin–orbit coupling.", "The remaining notes are on the crystal's structure and ground state.", "r²SCAN can give a metal moments that are too large, or that the real one lacks, and can choose the wrong order."], "caution": "The crystal's structure or ground state is in some doubt; see the notes after the results.", "values": {"mean_charges_e": {"Sc": 0.85, "Te": -1.95}, "charges_of_unlike_sites_e": {"Sc1": 0.58, "Sc2": 0.74, "Sc3": 0.36, "Sc4": 1.26, "Sc5": 1.29}, "mean_basin_volumes_Å3": {"Sc": 16.5, "Te": 38.3}, "electrons_outside_the_atoms_per_formula_unit": 0.32}, "structure": {"cell": {"a": 4.194, "b": 36.969, "c": 4.165}, "sites": [["Sc", "4c", 0, 0.0326, 0.25], ["Sc", "4c", 0, 0.2499, 0.25], ["Sc", "4c", 0, 0.4654, 0.25], ["Sc", "4c", 0, 0.612, 0.25], ["Sc", "4c", 0, 0.8267, 0.25], ["Te", "4c", 0, 0.6907, 0.25], ["Te", "4c", 0, 0.9059, 0.25]], "relaxed_in": "r²SCAN", "starting_structure": "a calculated one from the Alexandria database"}, "ground_state": {"method": "r²SCAN", "program": "dft", "energy_above_hull_meV_per_atom": 47, "magnetic_order": "ferromagnetic", "kind_of_order_is_decided_in_this_method": false}, "notes_on_the_results": {"notes": ["The density has maxima away from the nuclei, whose 0.32 electrons per formula unit belong to no atom.", "Those maxima are faint: on the way to a nearby nucleus the density falls by at most 0.17%. The charges of a formula unit's atoms add up to the electrons outside the atoms, and so depend on them too.", "Without the faint maxima, the charge of one of Sc's sites would be about 0.12 e lower, by a rough estimate that shares each maximum equally among its nearest atoms.", "No other run in this record confirms LAPW's figures.", "The LAPW run was spin-polarised, and its cell of 14 atoms ended with an absolute magnetisation of 2.47 μB, for the first analysis's 2.44.", "The remaining notes are on the crystal's structure and ground state.", "The magnetic order is undecided, since the lowest states are too close to rank with confidence."]}, "run_times": {"this_property": ["r²SCAN single point with Bader charges (14 atoms, 288 k-points, spin-polarised): 90 s on 16 vCPUs (AMD EPYC).", "r²SCAN all-electron LAPW single point with Bader charges (14 atoms, 288 k-points, spin-polarised): 12 min on 4 vCPUs (Intel Xeon).", "Together these used 71 vCPU-minutes."]}}